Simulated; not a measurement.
{"formula": "YPdGa", "space_group": "Pnma", "property": "surface energy and work function", "of": {"face": "(1 0 0)", "terminations": ["Y, with Y at 0.21 Å beneath it as cut", "Ga, with Pd at 0.20 Å beneath it as cut"]}, "method": {"name": "r²SCAN on a slab", "program": "dft", "known_error": "In our r²SCAN tests, work functions were 0.2 eV too low on average and up to 0.7 (37 faces of 16 crystals), and five elements' mean surface energies within 21% of measurement; compounds' are untested."}, "notes": ["The surface stress is rough: in our test on one face of a metal, it went from 0.8 to 1.9 N/m with the mesh and the thickness.", "The cut breaks 17.8 Y–Ga (3.08 to 3.21 Å), 17.8 Y–Pd (2.93 to 3.34 Å), 5.9 Pd–Ga (2.75 Å) and 5.9 Y–Y (3.57 Å) bonds per nm², for the two new faces together.", "The slab's two sides differ, so its energy and stress are their means, and any pair of numbers is in the order of the terminations.", "The slab is bare and stoichiometric. A learned potential (PET-OMat) chose its cut and starting positions, from which r²SCAN relaxed it, with its middle held. A reconstruction may have been missed, and no other thickness was tried."], "caution": "The crystal's structure or ground state is in some doubt; see the notes after the results.", "values": {"mean_surface_energy_J_per_m2": 1.39, "work_function_eV": [3.04, 4.39], "mean_tensile_surface_stress_averaged_over_directions_N_per_m": 0.8, "outer_atoms_move_out_from_slab_middle_A": [{"Y": -0.22}, {"Ga": -0.15}]}, "structure": {"cell": {"a": 6.986, "b": 4.46, "c": 7.548}, "sites": [["Y", "4c", 0.015, 0.25, 0.2018], ["Pd", "4c", 0.2891, 0.25, 0.9085], ["Ga", "4c", 0.1826, 0.25, 0.5796]], "relaxed_in": "r²SCAN", "starting_structure": "a calculated one from the Materials Project", "slab": {"atoms": 24, "thickness_A": 14.0, "surface_cell": {"a": 4.46, "b": 7.55, "gamma": 90.0}}}, "ground_state": {"method": "r²SCAN", "program": "dft", "energy_above_hull_meV_per_atom": 0, "magnetic_order": "none"}, "notes_on_the_results": {"notes": ["Another cut of this face gives 1.42 J/m², as the mean of its two sides.", "Another cut of this face gives 1.43 J/m².", "The remaining notes are on the crystal's structure and ground state.", "Learned potentials relaxed some other structures of this formula and put them higher, and DFT didn't calculate them, so one may still be lower."]}, "run_times": {"this_property": ["The learned potential PET-OMat, first guess at the structure, which DFT may not use (12 atoms): 10 s on 4 vCPUs (AMD EPYC).", "The learned potential PET-OMat, screening and relaxations of candidate slabs, 3 runs (at most 112 atoms): from 67 s (1 face) to 5.5 min (13 faces) on 16 vCPUs (AMD EPYC), summing to 7.9 min.", "r²SCAN relaxation in a fixed cell, 6 runs (cell with vacuum): from 29 s (24 atoms, 45 k-points, 5 steps) to 1.9 min (48 atoms, 27 k-points, 6 steps) on 16 vCPUs (AMD EPYC), summing to 5.8 min.", "r²SCAN single point, 10 runs: from 24 s (12 atoms, 936 k-points) to 2.6 min (48 atoms, 52 k-points, cell with vacuum) on 16 vCPUs (AMD EPYC), summing to 8.5 min.", "Together these used 5.9 vCPU-hours.", "These runs were for 6 cuts of its faces together."]}}